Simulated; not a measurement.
{"formula": "Ti3Sn2O10", "space_group": "Cmm2", "property": "Seebeck coefficient against doping and temperature", "of": {"carriers": "holes"}, "method": {"name": "Boltzmann equation at a constant relaxation time, on r²SCAN's bands with spin–orbit coupling", "program": "The DFT code and BoltzTraP2 26.3.1", "known_error": "In our only tests with gaps over 1 eV in r²SCAN, on three oxides and TiCoSb, whose gaps reach 2.2 eV, it fell short of all 14 measured coefficients, typically by a third. Our checks add no k-points between the lines that a note describes, so a value can occasionally be off by several times what they show, above all where many bands cross near an edge, as in a supercell."}, "notes": ["Each mass is that of one parabolic band with as many holes and the same conductivity or Seebeck coefficient.", "The values without an axis are for grains of all orientations side by side.", "While one sign of carrier conducts, the coefficient depends on how the relaxation time changes with energy, and not on its length. The second set of values has scattering in proportion to the density of states, which in doped crystals missed measurements by more, nearly always falling short, and sometimes had the wrong sign.", "The highest power factor is sought among the dopings of 10¹⁷ to 10²¹ per cm³ that give the coefficient the carriers' own sign, and leave the Fermi level within 0.5 eV of the gap.", "Doping only moves the Fermi level in the static crystal's bands, which is crude at 10²¹ per cm³. Phonon drag and polarons are left out, and whether the crystal can be so doped or so heated isn't calculated.", "The remaining notes are on the crystal's structure and ground state.", "The gap in r²SCAN is typically 20 to 30% too narrow, by our tests."], "structure": {"cell": {"a": 6.591, "b": 6.597, "c": 15.296}, "sites": [["Ti", "2a", 0, 0, 0], ["Ti", "2a", 0, 0, 0.192], ["Ti", "2a", 0, 0, 0.3916], ["Ti", "2a", 0, 0, 0.591], ["Ti", "2b", 0, 0.5, 0.0917], ["Ti", "2b", 0, 0.5, 0.6894], ["Sn", "2a", 0, 0, 0.791], ["Sn", "2b", 0, 0.5, 0.2893], ["Sn", "2b", 0, 0.5, 0.4926], ["Sn", "2b", 0, 0.5, 0.8946], ["O", "4d", 0.297, 0, 0.3909], ["O", "4d", 0.2999, 0, 0.1869], ["O", "4d", 0.2999, 0, 0.5951], ["O", "4d", 0.3011, 0, 0.9993], ["O", "4d", 0.3088, 0, 0.7879], ["O", "4e", 0, 0.1876, 0.2906], ["O", "4e", 0, 0.1877, 0.4907], ["O", "4e", 0, 0.1913, 0.8978], ["O", "4e", 0, 0.1941, 0.0935], ["O", "4e", 0, 0.1994, 0.6858]], "relaxed_in": "r²SCAN", "starting_structure": "a calculated one from the Materials Project"}, "values": {"net_doping_per_cm3": [1e+18, 1e+19, 1e+20, 1e+21], "seebeck_coefficient_microvolt_per_K": {"300 K": [563, 366, 179, 51], "600 K": [656, 458, 264, 96], "900 K": [708, 510, 314, 135]}, "seebeck_coefficient_with_scattering_by_density_of_states_microvolt_per_K": {"300 K": [518, 322, 139, 17], "600 K": [603, 405, 212, 54], "900 K": [654, 455, 260, 87]}, "seebeck_coefficient_by_axis_microvolt_per_K": {"a": {"300 K": [571, 374, 186, 59], "600 K": [663, 465, 271, 107], "900 K": [718, 520, 323, 144]}, "b": {"300 K": [568, 371, 183, 53], "600 K": [657, 459, 265, 99], "900 K": [710, 512, 315, 136]}, "c": {"300 K": [536, 339, 156, 23], "600 K": [629, 431, 238, 41], "900 K": [670, 472, 275, 83]}}, "conductivity_over_relaxation_time_1e18_per_ohm_m_s": {"300 K": [0.014, 0.14, 1.4, 12], "600 K": [0.013, 0.13, 1.2, 11], "900 K": [0.011, 0.11, 1.1, 9.7]}, "conductivity_over_relaxation_time_by_axis_1e18_per_ohm_m_s": {"a": {"300 K": [0.017, 0.17, 1.7, 15], "600 K": [0.016, 0.16, 1.6, 15], "900 K": [0.015, 0.15, 1.5, 14]}, "b": {"300 K": [0.017, 0.17, 1.7, 14], "600 K": [0.016, 0.16, 1.6, 13], "900 K": [0.014, 0.14, 1.4, 12]}, "c": {"300 K": [0.0079, 0.078, 0.67, 5.3], "600 K": [0.0058, 0.058, 0.55, 3.7], "900 K": [0.0044, 0.044, 0.42, 2.9]}}, "fermi_level_below_the_valence_band_top_eV": {"300 K": [-0.11, -0.05, 0.03, 0.18], "600 K": [-0.27, -0.15, -0.02, 0.17], "900 K": [-0.46, -0.28, -0.09, 0.14]}, "conductivity_mass_in_electron_masses": {"300 K": [2.0, 2.0, 2.1, 2.4], "600 K": [2.2, 2.2, 2.3, 2.6], "900 K": [2.5, 2.5, 2.5, 2.9]}, "seebeck_mass_in_electron_masses": {"300 K": [1.7, 1.7, 1.7, 1.7], "600 K": [1.8, 1.8, 1.8, 1.7], "900 K": [1.8, 1.8, 1.8, 1.7]}, "highest_power_factor_over_relaxation_time_1e10_W_per_m_K2_s": {"300 K": 4.7, "600 K": 12, "900 K": 18}, "doping_at_that_power_factor_per_cm3": {"300 K": 3e+20, "600 K": 4e+20, "900 K": 7e+20}, "seebeck_coefficient_at_that_power_factor_microvolt_per_K": {"300 K": 115, "600 K": 152, "900 K": 161}, "gap_of_these_bands_eV": 2.2}, "ground_state": {"method": "r²SCAN", "program": "dft", "energy_above_hull_meV_per_atom": 36, "magnetic_order": "none"}, "notes_on_the_results": {"notes": ["The bands have a gap of 2.20 eV, against a gap of 2.20 eV without spin–orbit coupling.", "The sums count the calculated bands' states within 1.2 eV of the band edges, with BoltzTraP2's limit on the Fermi function's argument (fd._FD_XMAX) set to 60. For the second set, our script finds the mean squared velocity at each energy in bins of 0.005 meV, on up to eight randomly shifted k-meshes.", "BoltzTraP2 interpolated the bands from 333 k-points that symmetry leaves distinct, and misses further points near the edges by about 1 meV. The crystal's lattice planes lie up to 15.3 Å apart, so each k-point near a band edge was put on a line of 16 across the zone, at right angles to those planes. As a check, the sums were repeated with lines of half as many, and with a Fourier series that is smoother from one line to the next, each time with other random shifts. That changes the given tables of Seebeck coefficients and conductivities by 2% or less, with a coefficient's size taken as at least 86 μV/K and at most 500."]}, "run_times": {"this_property": ["r²SCAN+SOC single point with band energies, 3 runs (30 atoms, 32 k-points): from 47 s (bands at 32 k-points) to 10 min (bands at 134 k-points) on 16 vCPUs, summing to 14 min.", "r²SCAN+SOC single point with band energies (30 atoms, 32 k-points, bands at 55 k-points): 5 s on one H100 GPU.", "r²SCAN+SOC single point with band energies (30 atoms, 32 k-points, bands at 9 k-points): 25 s on 16 vCPUs (AMD EPYC).", "BoltzTraP2, band interpolation and Boltzmann transport, 3 runs (30 atoms, 48 bands): from 45 s (182 irreducible k-points) to 64 s (333 irreducible k-points) on 4 vCPUs (AMD EPYC), summing to 2.8 min.", "Together these used 4.1 vCPU-hours and 5 s of an H100."]}}